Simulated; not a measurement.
{"formula": "RbGaAs", "space_group": "C2/m", "property": "Bader charges", "method": {"name": "r²SCAN+rVV10, with Bader's analysis of the density", "program": "our DFT code", "known_error": "In our tests on over 100 crystals, our DFT code's and VASP's mean charges of an element differed by 0.01 e in the median, and by about 0.3 e at most, in perchlorates, where our DFT code's match a calculation with all the electrons."}, "notes": ["A Bader charge is not an oxidation state: in a salt it's usually smaller, and in an alloy it also counts how the atoms share the space.", "Our own script averages the atoms' charges, and gives any maximum of the density on a bond between two like atoms of a non-metal or metalloid to those atoms."], "caution": "The crystal's structure or ground state is in some doubt; see the notes after the results.", "values": {"mean_charges_e": {"Rb": 0.73, "Ga": 0.38, "As": -1.11}, "mean_basin_volumes_Å3": {"Rb": 29.2, "Ga": 20.5, "As": 35.6}}, "structure": {"cell": {"a": 10.703, "b": 4.155, "c": 7.836, "beta": 99.11}, "sites": [["Rb", "4i", 0.1188, 0, 0.333], ["Ga", "4i", 0.3837, 0, 0.0378], ["As", "4i", 0.1818, 0, 0.8083]], "relaxed_in": "r²SCAN+rVV10", "starting_structure": "a calculated one from the Alexandria database"}, "ground_state": {"method": "r²SCAN+rVV10", "program": "our DFT code", "energy_above_hull_meV_per_atom": 24, "magnetic_order": "none"}, "notes_on_the_results": {"notes": ["The remaining notes are on the crystal's structure and ground state.", "At its size, the gap in r²SCAN+rVV10 is typically 20 to 40% too narrow, by our tests, and can be under half the real one."]}, "run_times": {"this_property": ["Our DFT code, r²SCAN+rVV10 single point with Bader charges (6 atoms, 225 k-points): 19 s on 4 vCPUs (Intel Xeon)."]}}